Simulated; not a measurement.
{"series": "A film of a polar (Pca2₁) fluorite-type crystal (001), 8 cation planes thick, at the polar bulk's lattice, between Mo(110) electrodes, with 1/2 O removed and 1/2 N added for each outermost cation at the top face", "what_changes": "the film", "about": "These values are gathered from the members' own records, and the series may have further members that aren't given here. A pair of members is compared in the methods that have both. The methods disagree on it if two put it in opposite orders, each by more than any stated margin, and it's otherwise too close to tell if one is within that margin. Signs are counted likewise. A percentage is null where the mean size is within the margin. Agreement between methods doesn't show that they're right.", "quantities": [{"quantity": "the electron barrier at the top electrode, with the polarisation pointing towards it, with HSE06's band edges, in eV", "methods_and_checks": ["Each is a shorted, periodic stack at 0 K, relaxed in r²SCAN+rVV10 in VASP from one domain, with interfaces that the learned potential PET-MAD proposed. The other methods are single points on that structure. The electrodes are strained onto the film, by amounts and in cells that can differ between members. An alloy is one ordered arrangement. A stack with an electrode of pure Fe, Co or Ni has collinear spin, and any other has no spin, even if it's magnetic. A barrier is the distance from the Fermi level to the film's band edge, extrapolated to its outermost cations along the straight line of the electrostatic potential at its middle's atoms, whose slope is the field. In a polar (001) fluorite that line is fitted with a tail from each face, which falls to 31% a plane, so its field is the one that the middle would have without the faces' distortions. The values with HSE06's edges are r²SCAN+rVV10's, moved by HSE06's shift of the edge in the film's bulk, so for one bulk their changes are r²SCAN+rVV10's own. These ideal interfaces miss our marks against measured ones, which are rough, oxidised and full of defects. Our 52 barriers with HSE06's edges are a mean of 0.6 eV (28%) off, counting three that we couldn't calculate as wholly wrong, and their changes between electrodes 0.47 eV (94%), with 71% of signs right. In GaN the Fermi level always came out too near the valence band, by up to 1.2 eV. In our own tests, HSE06 in the whole stack differed from its edges alone by a mean of 0.15 eV, and by up to 0.7 (25%). An electrode twice as thick moved two stacks' barriers by up to 0.07 eV (3%), and Quantum ESPRESSO matched VASP's PBEsol barriers to a mean of 0.01 eV (under 1%). Faces of nearly the same energy can have very different barriers, and the search can miss a lower one. Between HfO₂, Hf₀.₅Zr₀.₅O₂ and ZrO₂ on one electrode, beyond the usual shift between those films, 30% of the barriers differed by over 0.25 eV (14% of their mean), and the worst by 2.5 eV, which can reverse the change on switching. So such a difference may come from the face that was found, and not from the film or electrode."], "members": [{"member": "HfO₂", "note": "Its cell has 79 Å², with an electrode strained by up to 2%. The film is reconstructed at the face that the polarisation points towards, which can move a barrier by several tenths of an eV. It has doubts on the k-mesh.", "HSE06's edges on r²SCAN+rVV10's line-up": 1.94}, {"member": "Hf₀.₅Zr₀.₅O₂", "note": "Its cell has 79 Å², with an electrode strained by up to 3%. The film is reconstructed at the face that the polarisation points towards, which can move a barrier by several tenths of an eV.", "HSE06's edges on r²SCAN+rVV10's line-up": 1.84}, {"member": "ZrO₂", "note": "Its cell has 80 Å², with an electrode strained by up to 3%. The film is reconstructed at the face that the polarisation points towards, which can move a barrier by several tenths of an eV. It has doubts on the k-mesh.", "HSE06's edges on r²SCAN+rVV10's line-up": 1.02}]}, {"quantity": "the electron barrier at the top electrode, with the polarisation pointing towards it, in eV", "methods_and_checks": ["Each is a shorted, periodic stack at 0 K, relaxed in r²SCAN+rVV10 in VASP from one domain, with interfaces that the learned potential PET-MAD proposed. The other methods are single points on that structure. The electrodes are strained onto the film, by amounts and in cells that can differ between members. An alloy is one ordered arrangement. A stack with an electrode of pure Fe, Co or Ni has collinear spin, and any other has no spin, even if it's magnetic. A barrier is the distance from the Fermi level to the film's band edge, extrapolated to its outermost cations along the straight line of the electrostatic potential at its middle's atoms, whose slope is the field. In a polar (001) fluorite that line is fitted with a tail from each face, which falls to 31% a plane, so its field is the one that the middle would have without the faces' distortions. These ideal interfaces miss our marks against measured ones, which are rough, oxidised and full of defects. Our 52 barriers with HSE06's edges are a mean of 0.6 eV (28%) off, counting three that we couldn't calculate as wholly wrong, and their changes between electrodes 0.47 eV (94%), with 71% of signs right. In GaN the Fermi level always came out too near the valence band, by up to 1.2 eV. In our own tests, HSE06 in the whole stack differed from its edges alone by a mean of 0.15 eV, and by up to 0.7 (25%). An electrode twice as thick moved two stacks' barriers by up to 0.07 eV (3%), and Quantum ESPRESSO matched VASP's PBEsol barriers to a mean of 0.01 eV (under 1%). Faces of nearly the same energy can have very different barriers, and the search can miss a lower one. Between HfO₂, Hf₀.₅Zr₀.₅O₂ and ZrO₂ on one electrode, beyond the usual shift between those films, 30% of the barriers differed by over 0.25 eV (14% of their mean), and the worst by 2.5 eV, which can reverse the change on switching. So such a difference may come from the face that was found, and not from the film or electrode."], "members": [{"member": "HfO₂", "note": "Its cell has 79 Å², with an electrode strained by up to 2%. The film is reconstructed at the face that the polarisation points towards, which can move a barrier by several tenths of an eV. It has doubts on the k-mesh.", "r²SCAN+rVV10": 1.52, "PBEsol": 1.31, "LDA": 1.24, "RPBE": 1.42, "TASK": 1.92}, {"member": "Hf₀.₅Zr₀.₅O₂", "note": "Its cell has 79 Å², with an electrode strained by up to 3%. The film is reconstructed at the face that the polarisation points towards, which can move a barrier by several tenths of an eV.", "r²SCAN+rVV10": 1.41, "PBEsol": 1.22, "LDA": 1.17, "RPBE": 1.27, "TASK": 1.73}, {"member": "ZrO₂", "note": "Its cell has 80 Å², with an electrode strained by up to 3%. The film is reconstructed at the face that the polarisation points towards, which can move a barrier by several tenths of an eV. It has doubts on the k-mesh.", "r²SCAN+rVV10": 0.61, "PBEsol": 0.51, "LDA": 0.48, "RPBE": 0.54, "TASK": 0.75}], "agreement": {"margin": 0.05, "all methods": {"on_each_member's_sign": {"agree": 3, "disagree": 0}, "on_each_pair's_order": {"agree": 3, "disagree": 0}}, "PBEsol against r²SCAN+rVV10": {"on_each_member's_sign": {"agree": 3, "disagree": 0}, "on_each_pair's_order": {"agree": 3, "disagree": 0}, "mean_difference": -0.167, "mean_absolute_difference_as_percent_of_the_mean_size": 14.1, "mean_absolute_difference_in_changes_between_members_as_percent_of_their_mean_size": 12.1}, "LDA against r²SCAN+rVV10": {"on_each_member's_sign": {"agree": 3, "disagree": 0}, "on_each_pair's_order": {"agree": 3, "disagree": 0}, "mean_difference": -0.217, "mean_absolute_difference_as_percent_of_the_mean_size": 18.4, "mean_absolute_difference_in_changes_between_members_as_percent_of_their_mean_size": 16.5}, "RPBE against r²SCAN+rVV10": {"on_each_member's_sign": {"agree": 3, "disagree": 0}, "on_each_pair's_order": {"agree": 3, "disagree": 0}, "mean_difference": -0.103, "mean_absolute_difference_as_percent_of_the_mean_size": 8.8, "mean_absolute_difference_in_changes_between_members_as_percent_of_their_mean_size": 7.7}, "TASK against r²SCAN+rVV10": {"on_each_member's_sign": {"agree": 3, "disagree": 0}, "on_each_pair's_order": {"agree": 3, "disagree": 0}, "mean_difference": 0.287, "mean_absolute_difference_as_percent_of_the_mean_size": 24.3, "mean_absolute_difference_in_changes_between_members_as_percent_of_their_mean_size": 28.6}}}, {"quantity": "the electron barrier at the top electrode, with the polarisation pointing away from it, with HSE06's band edges, in eV", "methods_and_checks": ["Each is a shorted, periodic stack at 0 K, relaxed in r²SCAN+rVV10 in VASP from one domain, with interfaces that the learned potential PET-MAD proposed. The other methods are single points on that structure. The electrodes are strained onto the film, by amounts and in cells that can differ between members. An alloy is one ordered arrangement. A stack with an electrode of pure Fe, Co or Ni has collinear spin, and any other has no spin, even if it's magnetic. A barrier is the distance from the Fermi level to the film's band edge, extrapolated to its outermost cations along the straight line of the electrostatic potential at its middle's atoms, whose slope is the field. In a polar (001) fluorite that line is fitted with a tail from each face, which falls to 31% a plane, so its field is the one that the middle would have without the faces' distortions. The values with HSE06's edges are r²SCAN+rVV10's, moved by HSE06's shift of the edge in the film's bulk, so for one bulk their changes are r²SCAN+rVV10's own. These ideal interfaces miss our marks against measured ones, which are rough, oxidised and full of defects. Our 52 barriers with HSE06's edges are a mean of 0.6 eV (28%) off, counting three that we couldn't calculate as wholly wrong, and their changes between electrodes 0.47 eV (94%), with 71% of signs right. In GaN the Fermi level always came out too near the valence band, by up to 1.2 eV. In our own tests, HSE06 in the whole stack differed from its edges alone by a mean of 0.15 eV, and by up to 0.7 (25%). An electrode twice as thick moved two stacks' barriers by up to 0.07 eV (3%), and Quantum ESPRESSO matched VASP's PBEsol barriers to a mean of 0.01 eV (under 1%). Faces of nearly the same energy can have very different barriers, and the search can miss a lower one. Between HfO₂, Hf₀.₅Zr₀.₅O₂ and ZrO₂ on one electrode, beyond the usual shift between those films, 30% of the barriers differed by over 0.25 eV (14% of their mean), and the worst by 2.5 eV, which can reverse the change on switching. So such a difference may come from the face that was found, and not from the film or electrode."], "members": [{"member": "HfO₂", "note": "Its cell has 79 Å², with an electrode strained by up to 2%. The film is reconstructed at the face that the polarisation points towards, which can move a barrier by several tenths of an eV. It has doubts on the k-mesh.", "HSE06's edges on r²SCAN+rVV10's line-up": 2.52}, {"member": "Hf₀.₅Zr₀.₅O₂", "note": "Its cell has 79 Å², with an electrode strained by up to 3%. The film is reconstructed at the face that the polarisation points towards, which can move a barrier by several tenths of an eV.", "HSE06's edges on r²SCAN+rVV10's line-up": 1.88}, {"member": "ZrO₂", "note": "Its cell has 80 Å², with an electrode strained by up to 3%. The film is reconstructed at the face that the polarisation points towards, which can move a barrier by several tenths of an eV. It has doubts on the k-mesh.", "HSE06's edges on r²SCAN+rVV10's line-up": 1.7}]}, {"quantity": "the electron barrier at the top electrode, with the polarisation pointing away from it, in eV", "methods_and_checks": ["Each is a shorted, periodic stack at 0 K, relaxed in r²SCAN+rVV10 in VASP from one domain, with interfaces that the learned potential PET-MAD proposed. The other methods are single points on that structure. The electrodes are strained onto the film, by amounts and in cells that can differ between members. An alloy is one ordered arrangement. A stack with an electrode of pure Fe, Co or Ni has collinear spin, and any other has no spin, even if it's magnetic. A barrier is the distance from the Fermi level to the film's band edge, extrapolated to its outermost cations along the straight line of the electrostatic potential at its middle's atoms, whose slope is the field. In a polar (001) fluorite that line is fitted with a tail from each face, which falls to 31% a plane, so its field is the one that the middle would have without the faces' distortions. These ideal interfaces miss our marks against measured ones, which are rough, oxidised and full of defects. Our 52 barriers with HSE06's edges are a mean of 0.6 eV (28%) off, counting three that we couldn't calculate as wholly wrong, and their changes between electrodes 0.47 eV (94%), with 71% of signs right. In GaN the Fermi level always came out too near the valence band, by up to 1.2 eV. In our own tests, HSE06 in the whole stack differed from its edges alone by a mean of 0.15 eV, and by up to 0.7 (25%). An electrode twice as thick moved two stacks' barriers by up to 0.07 eV (3%), and Quantum ESPRESSO matched VASP's PBEsol barriers to a mean of 0.01 eV (under 1%). Faces of nearly the same energy can have very different barriers, and the search can miss a lower one. Between HfO₂, Hf₀.₅Zr₀.₅O₂ and ZrO₂ on one electrode, beyond the usual shift between those films, 30% of the barriers differed by over 0.25 eV (14% of their mean), and the worst by 2.5 eV, which can reverse the change on switching. So such a difference may come from the face that was found, and not from the film or electrode."], "members": [{"member": "HfO₂", "note": "Its cell has 79 Å², with an electrode strained by up to 2%. The film is reconstructed at the face that the polarisation points towards, which can move a barrier by several tenths of an eV. It has doubts on the k-mesh.", "r²SCAN+rVV10": 2.09, "PBEsol": 1.81, "LDA": 1.73, "RPBE": 1.94, "TASK": 2.57}, {"member": "Hf₀.₅Zr₀.₅O₂", "note": "Its cell has 79 Å², with an electrode strained by up to 3%. The film is reconstructed at the face that the polarisation points towards, which can move a barrier by several tenths of an eV.", "r²SCAN+rVV10": 1.45, "PBEsol": 1.23, "LDA": 1.17, "RPBE": 1.28, "TASK": 1.77}, {"member": "ZrO₂", "note": "Its cell has 80 Å², with an electrode strained by up to 3%. The film is reconstructed at the face that the polarisation points towards, which can move a barrier by several tenths of an eV. It has doubts on the k-mesh.", "r²SCAN+rVV10": 1.29, "PBEsol": 1.06, "LDA": 1.02, "RPBE": 1.12, "TASK": 1.58}], "agreement": {"margin": 0.05, "all methods": {"on_each_member's_sign": {"agree": 3, "disagree": 0}, "on_each_pair's_order": {"agree": 3, "disagree": 0}}, "PBEsol against r²SCAN+rVV10": {"on_each_member's_sign": {"agree": 3, "disagree": 0}, "on_each_pair's_order": {"agree": 3, "disagree": 0}, "mean_difference": -0.243, "mean_absolute_difference_as_percent_of_the_mean_size": 15.1, "mean_absolute_difference_in_changes_between_members_as_percent_of_their_mean_size": 7.5}, "LDA against r²SCAN+rVV10": {"on_each_member's_sign": {"agree": 3, "disagree": 0}, "on_each_pair's_order": {"agree": 3, "disagree": 0}, "mean_difference": -0.303, "mean_absolute_difference_as_percent_of_the_mean_size": 18.8, "mean_absolute_difference_in_changes_between_members_as_percent_of_their_mean_size": 11.2}, "RPBE against r²SCAN+rVV10": {"on_each_member's_sign": {"agree": 3, "disagree": 0}, "on_each_pair's_order": {"agree": 3, "disagree": 0}, "mean_difference": -0.163, "mean_absolute_difference_as_percent_of_the_mean_size": 10.1, "mean_absolute_difference_in_changes_between_members_as_percent_of_their_mean_size": 2.5}, "TASK against r²SCAN+rVV10": {"on_each_member's_sign": {"agree": 3, "disagree": 0}, "on_each_pair's_order": {"agree": 3, "disagree": 0}, "mean_difference": 0.363, "mean_absolute_difference_as_percent_of_the_mean_size": 22.6, "mean_absolute_difference_in_changes_between_members_as_percent_of_their_mean_size": 23.7}}}, {"quantity": "the upward polarisation in the film's middle, as a share of the bulk's at the same strain, after relaxing from the upward state", "methods_and_checks": ["Each is a shorted, periodic stack at 0 K, relaxed in r²SCAN+rVV10 in VASP from one domain, with interfaces that the learned potential PET-MAD proposed. The other methods are single points on that structure. The electrodes are strained onto the film, by amounts and in cells that can differ between members. An alloy is one ordered arrangement. A stack with an electrode of pure Fe, Co or Ni has collinear spin, and any other has no spin, even if it's magnetic. The barriers' changes on switching also miss our mark. Eight are a mean of 0.7 eV (130%) from measured ones, which is worse than guessing no change. SrRuO₃'s screening length on BaTiO₃ is 2.1 and 3.4 times two measured ones. An electrode twice as thick moved two stacks' changes by 0.05 eV (14 and 10%). Faces of nearly the same energy can have very different barriers, and the search can miss a lower one. Between HfO₂, Hf₀.₅Zr₀.₅O₂ and ZrO₂ on one electrode, beyond the usual shift between those films, 30% of the barriers differed by over 0.25 eV (14% of their mean), and the worst by 2.5 eV, which can reverse the change on switching. So such a difference may come from the face that was found, and not from the film or electrode."], "members": [{"member": "HfO₂", "note": "Its cell has 79 Å², with an electrode strained by up to 2%. The film is reconstructed at the face that the polarisation points towards, which can move a barrier by several tenths of an eV. It has doubts on the k-mesh.", "r²SCAN+rVV10": 0.95}, {"member": "Hf₀.₅Zr₀.₅O₂", "note": "Its cell has 79 Å², with an electrode strained by up to 3%. The film is reconstructed at the face that the polarisation points towards, which can move a barrier by several tenths of an eV.", "r²SCAN+rVV10": 0.97}, {"member": "ZrO₂", "note": "Its cell has 80 Å², with an electrode strained by up to 3%. The film is reconstructed at the face that the polarisation points towards, which can move a barrier by several tenths of an eV. It has doubts on the k-mesh.", "r²SCAN+rVV10": 0.84}]}, {"quantity": "the downward polarisation in the film's middle, as a share of the bulk's at the same strain, after relaxing from the downward state", "methods_and_checks": ["Each is a shorted, periodic stack at 0 K, relaxed in r²SCAN+rVV10 in VASP from one domain, with interfaces that the learned potential PET-MAD proposed. The other methods are single points on that structure. The electrodes are strained onto the film, by amounts and in cells that can differ between members. An alloy is one ordered arrangement. A stack with an electrode of pure Fe, Co or Ni has collinear spin, and any other has no spin, even if it's magnetic. The barriers' changes on switching also miss our mark. Eight are a mean of 0.7 eV (130%) from measured ones, which is worse than guessing no change. SrRuO₃'s screening length on BaTiO₃ is 2.1 and 3.4 times two measured ones. An electrode twice as thick moved two stacks' changes by 0.05 eV (14 and 10%). Faces of nearly the same energy can have very different barriers, and the search can miss a lower one. Between HfO₂, Hf₀.₅Zr₀.₅O₂ and ZrO₂ on one electrode, beyond the usual shift between those films, 30% of the barriers differed by over 0.25 eV (14% of their mean), and the worst by 2.5 eV, which can reverse the change on switching. So such a difference may come from the face that was found, and not from the film or electrode."], "members": [{"member": "HfO₂", "note": "Its cell has 79 Å², with an electrode strained by up to 2%. The film is reconstructed at the face that the polarisation points towards, which can move a barrier by several tenths of an eV. It has doubts on the k-mesh.", "r²SCAN+rVV10": 1.03}, {"member": "Hf₀.₅Zr₀.₅O₂", "note": "Its cell has 79 Å², with an electrode strained by up to 3%. The film is reconstructed at the face that the polarisation points towards, which can move a barrier by several tenths of an eV.", "r²SCAN+rVV10": 1.0}, {"member": "ZrO₂", "note": "Its cell has 80 Å², with an electrode strained by up to 3%. The film is reconstructed at the face that the polarisation points towards, which can move a barrier by several tenths of an eV. It has doubts on the k-mesh.", "r²SCAN+rVV10": 1.01}]}, {"quantity": "the top electrode's electron barrier with the polarisation pointing away from it, less that with it pointing towards it, in eV", "methods_and_checks": ["Each is a shorted, periodic stack at 0 K, relaxed in r²SCAN+rVV10 in VASP from one domain, with interfaces that the learned potential PET-MAD proposed. The other methods are single points on that structure. The electrodes are strained onto the film, by amounts and in cells that can differ between members. An alloy is one ordered arrangement. A stack with an electrode of pure Fe, Co or Ni has collinear spin, and any other has no spin, even if it's magnetic. A barrier is the distance from the Fermi level to the film's band edge, extrapolated to its outermost cations along the straight line of the electrostatic potential at its middle's atoms, whose slope is the field. In a polar (001) fluorite that line is fitted with a tail from each face, which falls to 31% a plane, so its field is the one that the middle would have without the faces' distortions. A cubic electrode on a perovskite starts from one registry in both polarities, and otherwise each polarity has its own lowest interfaces. A change in their bonding can outweigh the imperfect screening, and reverse the sign. The barriers' changes on switching also miss our mark. Eight are a mean of 0.7 eV (130%) from measured ones, which is worse than guessing no change. SrRuO₃'s screening length on BaTiO₃ is 2.1 and 3.4 times two measured ones. An electrode twice as thick moved two stacks' changes by 0.05 eV (14 and 10%). Faces of nearly the same energy can have very different barriers, and the search can miss a lower one. Between HfO₂, Hf₀.₅Zr₀.₅O₂ and ZrO₂ on one electrode, beyond the usual shift between those films, 30% of the barriers differed by over 0.25 eV (14% of their mean), and the worst by 2.5 eV, which can reverse the change on switching. So such a difference may come from the face that was found, and not from the film or electrode."], "members": [{"member": "HfO₂", "note": "Its cell has 79 Å², with an electrode strained by up to 2%. The film is reconstructed at the face that the polarisation points towards, which can move a barrier by several tenths of an eV. It has doubts on the k-mesh.", "r²SCAN+rVV10": 0.57, "PBEsol": 0.49, "LDA": 0.49, "RPBE": 0.52, "TASK": 0.65}, {"member": "Hf₀.₅Zr₀.₅O₂", "note": "Its cell has 79 Å², with an electrode strained by up to 3%. The film is reconstructed at the face that the polarisation points towards, which can move a barrier by several tenths of an eV.", "r²SCAN+rVV10": 0.04, "PBEsol": 0.01, "LDA": 0.01, "RPBE": 0.01, "TASK": 0.04}, {"member": "ZrO₂", "note": "Its cell has 80 Å², with an electrode strained by up to 3%. The film is reconstructed at the face that the polarisation points towards, which can move a barrier by several tenths of an eV. It has doubts on the k-mesh.", "r²SCAN+rVV10": 0.68, "PBEsol": 0.55, "LDA": 0.54, "RPBE": 0.58, "TASK": 0.82}], "agreement": {"margin": 0.05, "all methods": {"on_each_member's_sign": {"agree": 2, "disagree": 0, "too_close_to_tell": 1}, "on_each_pair's_order": {"agree": 2, "disagree": 0, "too_close_to_tell": 1}}, "PBEsol against r²SCAN+rVV10": {"on_each_member's_sign": {"agree": 2, "disagree": 0, "too_close_to_tell": 1}, "on_each_pair's_order": {"agree": 3, "disagree": 0}, "mean_difference": -0.08, "mean_absolute_difference_as_percent_of_the_mean_size": 18.6, "mean_absolute_difference_in_changes_between_members_as_percent_of_their_mean_size": 15.6}, "LDA against r²SCAN+rVV10": {"on_each_member's_sign": {"agree": 2, "disagree": 0, "too_close_to_tell": 1}, "on_each_pair's_order": {"agree": 2, "disagree": 0, "too_close_to_tell": 1}, "mean_difference": -0.0833, "mean_absolute_difference_as_percent_of_the_mean_size": 19.4, "mean_absolute_difference_in_changes_between_members_as_percent_of_their_mean_size": 17.2}, "RPBE against r²SCAN+rVV10": {"on_each_member's_sign": {"agree": 2, "disagree": 0, "too_close_to_tell": 1}, "on_each_pair's_order": {"agree": 3, "disagree": 0}, "mean_difference": -0.06, "mean_absolute_difference_as_percent_of_the_mean_size": 14.0, "mean_absolute_difference_in_changes_between_members_as_percent_of_their_mean_size": 10.9}, "TASK against r²SCAN+rVV10": {"on_each_member's_sign": {"agree": 2, "disagree": 0, "too_close_to_tell": 1}, "on_each_pair's_order": {"agree": 3, "disagree": 0}, "mean_difference": 0.0733, "mean_absolute_difference_as_percent_of_the_mean_size": 17.1, "mean_absolute_difference_in_changes_between_members_as_percent_of_their_mean_size": 21.9}}}, {"quantity": "the top electrode's effective screening length, in Å", "methods_and_checks": ["Each is a shorted, periodic stack at 0 K, relaxed in r²SCAN+rVV10 in VASP from one domain, with interfaces that the learned potential PET-MAD proposed. The other methods are single points on that structure. The electrodes are strained onto the film, by amounts and in cells that can differ between members. An alloy is one ordered arrangement. A stack with an electrode of pure Fe, Co or Ni has collinear spin, and any other has no spin, even if it's magnetic. A barrier is the distance from the Fermi level to the film's band edge, extrapolated to its outermost cations along the straight line of the electrostatic potential at its middle's atoms, whose slope is the field. In a polar (001) fluorite that line is fitted with a tail from each face, which falls to 31% a plane, so its field is the one that the middle would have without the faces' distortions. The effective screening length is ε₀ times the barrier's change on switching, over the displacement field's. A cubic electrode on a perovskite starts from one registry in both polarities, and otherwise each polarity has its own lowest interfaces. A change in their bonding can outweigh the imperfect screening, and reverse the sign. The barriers' changes on switching also miss our mark. Eight are a mean of 0.7 eV (130%) from measured ones, which is worse than guessing no change. SrRuO₃'s screening length on BaTiO₃ is 2.1 and 3.4 times two measured ones. An electrode twice as thick moved two stacks' changes by 0.05 eV (14 and 10%). Faces of nearly the same energy can have very different barriers, and the search can miss a lower one. Between HfO₂, Hf₀.₅Zr₀.₅O₂ and ZrO₂ on one electrode, beyond the usual shift between those films, 30% of the barriers differed by over 0.25 eV (14% of their mean), and the worst by 2.5 eV, which can reverse the change on switching. So such a difference may come from the face that was found, and not from the film or electrode."], "members": [{"member": "HfO₂", "note": "Its cell has 79 Å², with an electrode strained by up to 2%. The film is reconstructed at the face that the polarisation points towards, which can move a barrier by several tenths of an eV. It has doubts on the k-mesh.", "r²SCAN+rVV10": 0.047}, {"member": "Hf₀.₅Zr₀.₅O₂", "note": "Its cell has 79 Å², with an electrode strained by up to 3%. The film is reconstructed at the face that the polarisation points towards, which can move a barrier by several tenths of an eV.", "r²SCAN+rVV10": 0.003}, {"member": "ZrO₂", "note": "Its cell has 80 Å², with an electrode strained by up to 3%. The film is reconstructed at the face that the polarisation points towards, which can move a barrier by several tenths of an eV. It has doubts on the k-mesh.", "r²SCAN+rVV10": 0.061}]}, {"quantity": "the built-in voltage, as the top's electron barrier less the bottom's at no displacement field, in V", "methods_and_checks": ["Each is a shorted, periodic stack at 0 K, relaxed in r²SCAN+rVV10 in VASP from one domain, with interfaces that the learned potential PET-MAD proposed. The other methods are single points on that structure. The electrodes are strained onto the film, by amounts and in cells that can differ between members. An alloy is one ordered arrangement. A stack with an electrode of pure Fe, Co or Ni has collinear spin, and any other has no spin, even if it's magnetic. A barrier is the distance from the Fermi level to the film's band edge, extrapolated to its outermost cations along the straight line of the electrostatic potential at its middle's atoms, whose slope is the field. In a polar (001) fluorite that line is fitted with a tail from each face, which falls to 31% a plane, so its field is the one that the middle would have without the faces' distortions. The four built-in voltages that we checked against measurements were a mean of 1.3 V (about 190%) off, and two had the wrong sign. Faces of nearly the same energy can have very different barriers, and the search can miss a lower one. Between HfO₂, Hf₀.₅Zr₀.₅O₂ and ZrO₂ on one electrode, beyond the usual shift between those films, 30% of the barriers differed by over 0.25 eV (14% of their mean), and the worst by 2.5 eV, which can reverse the change on switching. So such a difference may come from the face that was found, and not from the film or electrode."], "members": [{"member": "HfO₂", "note": "Its cell has 79 Å², with an electrode strained by up to 2%. The film is reconstructed at the face that the polarisation points towards, which can move a barrier by several tenths of an eV. It has doubts on the k-mesh.", "r²SCAN+rVV10": -0.29, "PBEsol": -0.24, "LDA": -0.25, "RPBE": -0.26, "TASK": -0.32}, {"member": "Hf₀.₅Zr₀.₅O₂", "note": "Its cell has 79 Å², with an electrode strained by up to 3%. The film is reconstructed at the face that the polarisation points towards, which can move a barrier by several tenths of an eV.", "r²SCAN+rVV10": -0.12, "PBEsol": -0.09, "LDA": -0.09, "RPBE": -0.1, "TASK": -0.12}, {"member": "ZrO₂", "note": "Its cell has 80 Å², with an electrode strained by up to 3%. The film is reconstructed at the face that the polarisation points towards, which can move a barrier by several tenths of an eV. It has doubts on the k-mesh.", "r²SCAN+rVV10": -0.45, "PBEsol": -0.38, "LDA": -0.37, "RPBE": -0.39, "TASK": -0.51}], "agreement": {"margin": 0.05, "all methods": {"on_each_member's_sign": {"agree": 3, "disagree": 0}, "on_each_pair's_order": {"agree": 3, "disagree": 0}}, "PBEsol against r²SCAN+rVV10": {"on_each_member's_sign": {"agree": 3, "disagree": 0}, "on_each_pair's_order": {"agree": 3, "disagree": 0}, "mean_difference": 0.05, "mean_absolute_difference_as_percent_of_the_mean_size": 17.4, "mean_absolute_difference_in_changes_between_members_as_percent_of_their_mean_size": 12.1}, "LDA against r²SCAN+rVV10": {"on_each_member's_sign": {"agree": 3, "disagree": 0}, "on_each_pair's_order": {"agree": 3, "disagree": 0}, "mean_difference": 0.05, "mean_absolute_difference_as_percent_of_the_mean_size": 17.4, "mean_absolute_difference_in_changes_between_members_as_percent_of_their_mean_size": 15.2}, "RPBE against r²SCAN+rVV10": {"on_each_member's_sign": {"agree": 3, "disagree": 0}, "on_each_pair's_order": {"agree": 3, "disagree": 0}, "mean_difference": 0.0367, "mean_absolute_difference_as_percent_of_the_mean_size": 12.8, "mean_absolute_difference_in_changes_between_members_as_percent_of_their_mean_size": 12.1}, "TASK against r²SCAN+rVV10": {"on_each_member's_sign": {"agree": 3, "disagree": 0}, "on_each_pair's_order": {"agree": 3, "disagree": 0}, "mean_difference": -0.03, "mean_absolute_difference_as_percent_of_the_mean_size": 10.5, "mean_absolute_difference_in_changes_between_members_as_percent_of_their_mean_size": 18.2}}}, {"quantity": "the energy polarised upwards less downwards, in J/m²", "methods_and_checks": ["Each is a shorted, periodic stack at 0 K, relaxed in r²SCAN+rVV10 in VASP from one domain, with interfaces that the learned potential PET-MAD proposed. The other methods are single points on that structure. The electrodes are strained onto the film, by amounts and in cells that can differ between members. An alloy is one ordered arrangement. A stack with an electrode of pure Fe, Co or Ni has collinear spin, and any other has no spin, even if it's magnetic. These energies have no measured values to be checked against. Faces of nearly the same energy can have very different barriers, and the search can miss a lower one. Between HfO₂, Hf₀.₅Zr₀.₅O₂ and ZrO₂ on one electrode, beyond the usual shift between those films, 30% of the barriers differed by over 0.25 eV (14% of their mean), and the worst by 2.5 eV, which can reverse the change on switching. So such a difference may come from the face that was found, and not from the film or electrode."], "members": [{"member": "HfO₂", "note": "Its cell has 79 Å², with an electrode strained by up to 2%. The film is reconstructed at the face that the polarisation points towards, which can move a barrier by several tenths of an eV. It has doubts on the k-mesh.", "r²SCAN+rVV10": 0.04, "PBEsol": 0.02, "LDA": -0.02, "RPBE": 0.1}, {"member": "Hf₀.₅Zr₀.₅O₂", "note": "Its cell has 79 Å², with an electrode strained by up to 3%. The film is reconstructed at the face that the polarisation points towards, which can move a barrier by several tenths of an eV.", "r²SCAN+rVV10": -0.11, "PBEsol": -0.14, "LDA": -0.17, "RPBE": -0.05}, {"member": "ZrO₂", "note": "Its cell has 80 Å², with an electrode strained by up to 3%. The film is reconstructed at the face that the polarisation points towards, which can move a barrier by several tenths of an eV. It has doubts on the k-mesh.", "r²SCAN+rVV10": -0.06, "PBEsol": -0.12, "LDA": -0.19, "RPBE": 0.03}], "agreement": {"margin": 0.03, "all methods": {"on_each_member's_sign": {"agree": 1, "disagree": 0, "too_close_to_tell": 2}, "on_each_pair's_order": {"agree": 2, "disagree": 0, "too_close_to_tell": 1}}, "PBEsol against r²SCAN+rVV10": {"on_each_member's_sign": {"agree": 2, "disagree": 0, "too_close_to_tell": 1}, "on_each_pair's_order": {"agree": 2, "disagree": 0, "too_close_to_tell": 1}, "mean_difference": -0.0367, "mean_absolute_difference_as_percent_of_the_mean_size": 52.4, "mean_absolute_difference_in_changes_between_members_as_percent_of_their_mean_size": 26.7}, "LDA against r²SCAN+rVV10": {"on_each_member's_sign": {"agree": 2, "disagree": 0, "too_close_to_tell": 1}, "on_each_pair's_order": {"agree": 2, "disagree": 0, "too_close_to_tell": 1}, "mean_difference": -0.0833, "mean_absolute_difference_as_percent_of_the_mean_size": 119.0, "mean_absolute_difference_in_changes_between_members_as_percent_of_their_mean_size": 46.7}, "RPBE against r²SCAN+rVV10": {"on_each_member's_sign": {"agree": 2, "disagree": 0, "too_close_to_tell": 1}, "on_each_pair's_order": {"agree": 3, "disagree": 0}, "mean_difference": 0.07, "mean_absolute_difference_as_percent_of_the_mean_size": 100.0, "mean_absolute_difference_in_changes_between_members_as_percent_of_their_mean_size": 20.0}}}, {"quantity": "the energy of the change, with the film polarised upwards, in eV for each atom or OH added, removed or replaced, against the gases' molecules", "methods_and_checks": ["Each is a shorted, periodic stack at 0 K, relaxed in r²SCAN+rVV10 in VASP from one domain, with interfaces that the learned potential PET-MAD proposed. The other methods are single points on that structure. The electrodes are strained onto the film, by amounts and in cells that can differ between members. An alloy is one ordered arrangement. A stack with an electrode of pure Fe, Co or Ni has collinear spin, and any other has no spin, even if it's magnetic. These energies have no measured values to be checked against. Faces of nearly the same energy can have very different barriers, and the search can miss a lower one. Between HfO₂, Hf₀.₅Zr₀.₅O₂ and ZrO₂ on one electrode, beyond the usual shift between those films, 30% of the barriers differed by over 0.25 eV (14% of their mean), and the worst by 2.5 eV, which can reverse the change on switching. So such a difference may come from the face that was found, and not from the film or electrode."], "members": [{"member": "HfO₂", "note": "Its cell has 79 Å², with an electrode strained by up to 2%. The film is reconstructed at the face that the polarisation points towards, which can move a barrier by several tenths of an eV. It has doubts on the k-mesh.", "r²SCAN+rVV10": 2.21, "PBEsol": 1.96, "LDA": 2.02, "RPBE": 2.19}, {"member": "Hf₀.₅Zr₀.₅O₂", "note": "Its cell has 79 Å², with an electrode strained by up to 3%. The film is reconstructed at the face that the polarisation points towards, which can move a barrier by several tenths of an eV.", "r²SCAN+rVV10": 2.03, "PBEsol": 1.83, "LDA": 1.91, "RPBE": 2.03}, {"member": "ZrO₂", "note": "Its cell has 80 Å², with an electrode strained by up to 3%. The film is reconstructed at the face that the polarisation points towards, which can move a barrier by several tenths of an eV. It has doubts on the k-mesh.", "r²SCAN+rVV10": 2.12, "PBEsol": 1.85, "LDA": 1.86, "RPBE": 2.13}], "agreement": {"margin": 0.05, "all methods": {"on_each_member's_sign": {"agree": 3, "disagree": 0}, "on_each_pair's_order": {"agree": 2, "disagree": 0, "too_close_to_tell": 1}}, "PBEsol against r²SCAN+rVV10": {"on_each_member's_sign": {"agree": 3, "disagree": 0}, "on_each_pair's_order": {"agree": 2, "disagree": 0, "too_close_to_tell": 1}, "mean_difference": -0.24, "mean_absolute_difference_as_percent_of_the_mean_size": 11.3, "mean_absolute_difference_in_changes_between_members_as_percent_of_their_mean_size": 38.9}, "LDA against r²SCAN+rVV10": {"on_each_member's_sign": {"agree": 3, "disagree": 0}, "on_each_pair's_order": {"agree": 2, "disagree": 0, "too_close_to_tell": 1}, "mean_difference": -0.19, "mean_absolute_difference_as_percent_of_the_mean_size": 9.0, "mean_absolute_difference_in_changes_between_members_as_percent_of_their_mean_size": 77.8}, "RPBE against r²SCAN+rVV10": {"on_each_member's_sign": {"agree": 3, "disagree": 0}, "on_each_pair's_order": {"agree": 3, "disagree": 0}, "mean_difference": -0.00333, "mean_absolute_difference_as_percent_of_the_mean_size": 0.5, "mean_absolute_difference_in_changes_between_members_as_percent_of_their_mean_size": 16.7}}}, {"quantity": "the energy of the change, with the film polarised downwards, in eV for each atom or OH added, removed or replaced, against the gases' molecules", "methods_and_checks": ["Each is a shorted, periodic stack at 0 K, relaxed in r²SCAN+rVV10 in VASP from one domain, with interfaces that the learned potential PET-MAD proposed. The other methods are single points on that structure. The electrodes are strained onto the film, by amounts and in cells that can differ between members. An alloy is one ordered arrangement. A stack with an electrode of pure Fe, Co or Ni has collinear spin, and any other has no spin, even if it's magnetic. These energies have no measured values to be checked against. Faces of nearly the same energy can have very different barriers, and the search can miss a lower one. Between HfO₂, Hf₀.₅Zr₀.₅O₂ and ZrO₂ on one electrode, beyond the usual shift between those films, 30% of the barriers differed by over 0.25 eV (14% of their mean), and the worst by 2.5 eV, which can reverse the change on switching. So such a difference may come from the face that was found, and not from the film or electrode."], "members": [{"member": "HfO₂", "note": "Its cell has 79 Å², with an electrode strained by up to 2%. The film is reconstructed at the face that the polarisation points towards, which can move a barrier by several tenths of an eV. It has doubts on the k-mesh.", "r²SCAN+rVV10": 2.15, "PBEsol": 1.94, "LDA": 2.04, "RPBE": 2.03}, {"member": "Hf₀.₅Zr₀.₅O₂", "note": "Its cell has 79 Å², with an electrode strained by up to 3%. The film is reconstructed at the face that the polarisation points towards, which can move a barrier by several tenths of an eV.", "r²SCAN+rVV10": 2.22, "PBEsol": 2.07, "LDA": 2.19, "RPBE": 2.11}, {"member": "ZrO₂", "note": "Its cell has 80 Å², with an electrode strained by up to 3%. The film is reconstructed at the face that the polarisation points towards, which can move a barrier by several tenths of an eV. It has doubts on the k-mesh.", "r²SCAN+rVV10": 2.22, "PBEsol": 2.06, "LDA": 2.18, "RPBE": 2.08}], "agreement": {"margin": 0.05, "all methods": {"on_each_member's_sign": {"agree": 3, "disagree": 0}, "on_each_pair's_order": {"agree": 1, "disagree": 0, "too_close_to_tell": 2}}, "PBEsol against r²SCAN+rVV10": {"on_each_member's_sign": {"agree": 3, "disagree": 0}, "on_each_pair's_order": {"agree": 2, "disagree": 0, "too_close_to_tell": 1}, "mean_difference": -0.173, "mean_absolute_difference_as_percent_of_the_mean_size": 7.9, "mean_absolute_difference_in_changes_between_members_as_percent_of_their_mean_size": null}, "LDA against r²SCAN+rVV10": {"on_each_member's_sign": {"agree": 3, "disagree": 0}, "on_each_pair's_order": {"agree": 2, "disagree": 0, "too_close_to_tell": 1}, "mean_difference": -0.06, "mean_absolute_difference_as_percent_of_the_mean_size": 2.7, "mean_absolute_difference_in_changes_between_members_as_percent_of_their_mean_size": null}, "RPBE against r²SCAN+rVV10": {"on_each_member's_sign": {"agree": 3, "disagree": 0}, "on_each_pair's_order": {"agree": 1, "disagree": 0, "too_close_to_tell": 2}, "mean_difference": -0.123, "mean_absolute_difference_as_percent_of_the_mean_size": 5.6, "mean_absolute_difference_in_changes_between_members_as_percent_of_their_mean_size": null}}}]}